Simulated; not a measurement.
{"formula": "Sr2ZnHfS5", "space_group": "Cmc2_1", "property": "Seebeck coefficient against doping and temperature", "of": {"carriers": "holes"}, "method": {"name": "Boltzmann equation at a constant relaxation time, on r²SCAN's bands with spin–orbit coupling", "program": "The DFT code and BoltzTraP2 26.3.1", "known_error": "In our only tests with gaps over 1 eV in r²SCAN, on three oxides and TiCoSb, whose gaps reach 2.2 eV, it fell short of all 14 measured coefficients, typically by a third. Our checks add no k-points between the lines that a note describes, so a value can occasionally be off by several times what they show, above all where many bands cross near an edge, as in a supercell."}, "notes": ["Each mass is that of one parabolic band with as many holes and the same conductivity or Seebeck coefficient.", "The values without an axis are for grains of all orientations side by side.", "While one sign of carrier conducts, the coefficient depends on how the relaxation time changes with energy, and not on its length. The second set of values has scattering in proportion to the density of states, which in doped crystals missed measurements by more, nearly always falling short, and sometimes had the wrong sign.", "The highest power factor is sought among the dopings of 10¹⁷ to 10²¹ per cm³ that give the coefficient the carriers' own sign, and leave the Fermi level within 0.5 eV of the gap.", "Doping only moves the Fermi level in the static crystal's bands, which is crude at 10²¹ per cm³. Phonon drag and polarons are left out, and whether the crystal can be so doped or so heated isn't calculated.", "The remaining notes are on the crystal's structure and ground state.", "The gap in r²SCAN is typically 20 to 30% too narrow, by our tests."], "structure": {"cell": {"a": 3.875, "b": 17.241, "c": 12.283}, "sites": [["Sr", "4a", 0, 0.1078, 0], ["Sr", "4a", 0, 0.1255, 0.3705], ["Zn", "4a", 0, 0.4447, 0.237], ["Hf", "4a", 0, 0.2109, 0.6643], ["S", "4a", 0, 0.0612, 0.6338], ["S", "4a", 0, 0.2845, 0.0247], ["S", "4a", 0, 0.3037, 0.3048], ["S", "4a", 0, 0.3539, 0.6794], ["S", "4a", 0, 0.4999, 0.4023]], "relaxed_in": "r²SCAN", "starting_structure": "a calculated one from the Alexandria database"}, "values": {"net_doping_per_cm3": [1e+18, 1e+19, 1e+20, 1e+21], "seebeck_coefficient_microvolt_per_K": {"300 K": [524, 331, 167, 48], "600 K": [644, 447, 257, 99], "900 K": [704, 510, 315, 140]}, "seebeck_coefficient_with_scattering_by_density_of_states_microvolt_per_K": {"300 K": [434, 241, 87, -1], "600 K": [551, 354, 169, 30], "900 K": [610, 422, 229, 67]}, "seebeck_coefficient_by_axis_microvolt_per_K": {"a": {"300 K": [560, 365, 189, 61], "600 K": [671, 473, 280, 117], "900 K": [725, 534, 339, 161]}, "b": {"300 K": [523, 328, 156, 27], "600 K": [623, 425, 233, 69], "900 K": [677, 480, 284, 106]}, "c": {"300 K": [499, 306, 151, null], "600 K": [626, 429, 242, null], "900 K": [687, 491, 296, null]}}, "conductivity_over_relaxation_time_1e18_per_ohm_m_s": {"300 K": [0.026, 0.26, 2.4, 17], "600 K": [0.02, 0.2, 1.9, 14], "900 K": [0.016, 0.16, 1.5, 12]}, "conductivity_over_relaxation_time_by_axis_1e18_per_ohm_m_s": {"a": {"300 K": [0.026, 0.26, 2.8, 25], "600 K": [0.026, 0.26, 2.6, 22], "900 K": [0.023, 0.23, 2.2, 20]}, "b": {"300 K": [0.017, 0.17, 1.5, 7.9], "600 K": [0.012, 0.12, 1.1, 6.5], "900 K": [0.0081, 0.081, 0.77, 5.2]}, "c": {"300 K": [0.036, 0.34, 2.8, 17], "600 K": [0.023, 0.23, 2.1, 14], "900 K": [0.017, 0.16, 1.6, null]}}, "undoped_seebeck_coefficient_microvolt_per_K": {"600 K": -519, "900 K": -424}, "undoped_seebeck_coefficient_with_scattering_by_density_of_states_microvolt_per_K": {"600 K": -826, "900 K": -670}, "undoped_seebeck_coefficient_by_axis_microvolt_per_K": {"a": {"600 K": -826, "900 K": -593}, "b": {"600 K": 840, "900 K": 638}, "c": {"600 K": null, "900 K": null}}, "undoped_conductivity_over_relaxation_time_1e18_per_ohm_m_s": {"600 K": 1.1e-05, "900 K": 0.0017}, "undoped_conductivity_over_relaxation_time_by_axis_1e18_per_ohm_m_s": {"a": {"600 K": 2.2e-05, "900 K": 0.0037}, "b": {"600 K": 2.3e-06, "900 K": 0.00028}, "c": {"600 K": 7.7e-06, "900 K": 0.0011}}, "undoped_carriers_of_each_sign_per_cm3": {"600 K": 160000000000000.0, "900 K": 2.8e+16}, "fermi_level_below_the_valence_band_top_eV": {"300 K": [-0.09, -0.03, 0.05, 0.2], "600 K": [-0.25, -0.13, 0.0, 0.17], "900 K": [-0.44, -0.26, -0.08, 0.14]}, "conductivity_mass_in_electron_masses": {"300 K": [1.1, 1.1, 1.2, 1.7], "600 K": [1.4, 1.4, 1.5, 2.0], "900 K": [1.8, 1.8, 1.8, 2.3]}, "seebeck_mass_in_electron_masses": {"300 K": [1.3, 1.3, 1.5, 1.6], "600 K": [1.6, 1.6, 1.7, 1.8], "900 K": [1.8, 1.8, 1.8, 1.9]}, "highest_power_factor_over_relaxation_time_1e10_W_per_m_K2_s": {"300 K": 7.4, "600 K": 17, "900 K": 24}, "doping_at_that_power_factor_per_cm3": {"300 K": 2e+20, "600 K": 4e+20, "900 K": 7e+20}, "seebeck_coefficient_at_that_power_factor_microvolt_per_K": {"300 K": 119, "600 K": 158, "900 K": 166}, "gap_of_these_bands_eV": 1.37}, "ground_state": {"method": "r²SCAN", "program": "dft", "energy_above_hull_meV_per_atom": 24, "magnetic_order": "none"}, "notes_on_the_results": {"notes": ["The bands have a gap of 1.37 eV, against a gap of 1.38 eV without spin–orbit coupling.", "The sums count the calculated bands' states within 1.2 eV of the band edges, with BoltzTraP2's limit on the Fermi function's argument (fd._FD_XMAX) set to 60. For the second set, our script finds the mean squared velocity at each energy in bins of 0.005 meV, on up to eight randomly shifted k-meshes.", "BoltzTraP2 interpolated the bands from 247 k-points that symmetry leaves distinct, and misses further points near the edges by about 1 meV. The crystal's lattice planes lie up to 12.3 Å apart, so each k-point near a band edge was put on a line of 12 across the zone, at right angles to those planes. As a check, the sums were repeated with lines of half as many, and with a Fourier series that is smoother from one line to the next, each time with other random shifts. That changes the given tables of Seebeck coefficients and conductivities by 5% or less, with a coefficient's size taken as at least 86 μV/K and at most 500. Any that it changes by over 5%, or doesn't give, is null, as is an axis's coefficient wherever its conductivity is. So is any mass or power factor that rests on one, or itself changes by over 10%, or whose best doping isn't settled.", "At 900 K and light doping, the undoped crystal's own electrons and holes shrink the second set's values. Those values then hang on the gap.", "The undoped values hang on the gap, and the coefficient above all on the assumption that electrons and holes have the same relaxation time. At 600 and 900 K they hold only for a perfect crystal, since a real one's defects can outnumber so few carriers. At 300 K so few carriers cross the gap that they aren't given."]}, "run_times": {"this_property": ["r²SCAN+SOC single point with band energies, 3 runs (18 atoms, 24 k-points): from 2.3 min (bands at 28 k-points) to 2.9 min (bands at 71 k-points) on 16 vCPUs (Intel Xeon), summing to 7.5 min.", "r²SCAN+SOC single point with band energies (18 atoms, 24 k-points, bands at 109 k-points): 8.1 min on 16 vCPUs (Intel Xeon).", "BoltzTraP2, band interpolation and Boltzmann transport, 3 runs (18 atoms, 24 bands): from 22 s to 27 s (both of those: 247 irreducible k-points) on 4 vCPUs (Intel Xeon), summing to 76 s.", "Together these used 4.2 vCPU-hours."]}}